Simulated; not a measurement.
{"formula": "C7H5BrO2", "space_group": "P2_1/c", "property": "Bader charges", "method": {"name": "r²SCAN+rVV10, with Bader's analysis of the density", "program": "our DFT code", "known_error": "In our tests on over 100 crystals, our DFT code's and VASP's mean charges of an element differed by 0.01 e in the median, and by about 0.3 e at most, in perchlorates, where our DFT code's match a calculation with all the electrons."}, "notes": ["Sites are numbered by element in the order of the structure's list, and are given only where an element's atoms differ by 0.05 e or more.", "A Bader charge is not an oxidation state: in a salt it's usually smaller, and in an alloy it also counts how the atoms share the space.", "Our own script averages the atoms' charges, and gives any maximum of the density on a bond between two like atoms of a non-metal or metalloid to those atoms.", "The remaining notes are on the crystal's structure and ground state.", "In a crystal of molecules, the gap in r²SCAN+rVV10 was typically 35 to 45% narrower than by G₀W₀ in our tests."], "structure": {"cell": {"a": 11.094, "b": 3.833, "c": 16.868, "beta": 118.9}, "sites": [["C", "4e", 0.044, 0.1787, 0.3678], ["C", "4e", 0.1611, 0.07, 0.4537], ["C", "4e", 0.1645, 0.1782, 0.5339], ["C", "4e", 0.2729, 0.6186, 0.959], ["C", "4e", 0.2772, 0.1069, 0.6175], ["C", "4e", 0.3866, 0.6865, 0.0425], ["C", "4e", 0.3892, 0.5747, 0.1216], ["H", "4e", 0.0377, 0.0684, 0.3055], ["H", "4e", 0.0785, 0.1746, 0.0298], ["H", "4e", 0.2051, 0.1421, 0.184], ["H", "4e", 0.4739, 0.6721, 0.5467], ["H", "4e", 0.479, 0.627, 0.1865], ["O", "4e", 0.0429, 0.6142, 0.6365], ["O", "4e", 0.2847, 0.2133, 0.6963], ["Br", "4e", 0.2744, 0.7132, 0.3535]], "relaxed_in": "r²SCAN+rVV10", "starting_structure": "a measured one from the Crystallography Open Database"}, "values": {"mean_charges_e": {"C": 0.21, "H": 0.2, "O": -1.21, "Br": -0.05}, "charges_of_unlike_sites_e": {"C1": 0.99, "C2": 0.01, "C3": -0.01, "C4": -0.11, "C5": 0.56, "C6": 0.02, "C7": -0.01, "H1": 0.07, "H2": 0.11, "H3": 0.64, "H4": 0.08, "H5": 0.11}, "mean_basin_volumes_Å3": {"C": 9.5, "H": 5.1, "O": 16.6, "Br": 31.6}}, "ground_state": {"method": "r²SCAN+rVV10", "program": "our DFT code", "energy_above_hull_meV_per_atom": 276, "magnetic_order": "none"}, "notes_on_the_results": {"notes": ["The remaining notes are on the crystal's structure and ground state.", "Its volume ends 8% smaller than in the measured structure from which it began. The calculation leaves out thermal and zero-point expansion."]}, "run_times": {"this_property": ["Our DFT code, r²SCAN+rVV10 single point with Bader charges (60 atoms, 72 k-points): 24 s on 16 vCPUs (AMD EPYC)."]}}